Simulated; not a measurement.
{"formula": "ErBO3", "space_group": "C2/c", "property": "orbital make-up of the electronic states", "method": {"name": "r²SCAN, with Löwdin's projections of the states", "program": "our DFT code", "known_error": "In our tests on 61 crystals, our DFT code and VASP agreed within 0.05 eV on a centre and 1 point on a share nine times in ten, but another choice of orbitals often changes a share by 10 to 60% of itself, and typically moves a centre by 0.1 eV, or by 0.3 for an early metal's d and 0.7 for a metal's p."}, "notes": ["Our DFT code projects the states on free atoms' orbitals, made orthogonal by Löwdin's method, and our own script averages over energy, so counts and shares are approximate.", "A shell's centre is the mean energy of the middle 80% of its filled states, over all its element's atoms, and its marks are the means around their 10% and 90% points. Its count includes its share of the bonds, so a formally empty shell has one too.", "What a shell has below the lowest energy that is counted, as in the 2s bands of N, O and F, is left out, so its count can be short.", "Energies are from the valence-band top, and states are counted down to −12 eV. A shell may have gaps between its marks, so its centre is a mean and needn't be a level. Weight in a distant band can pull a mark far out, and the centre too.", "The shares of the highest filled and the lowest empty state are means over any states that are degenerate with them. Those within 0.3 eV can differ, since a flatter band nearby can outweigh that state.", "The rest of the states lies in shells that aren't named, such as most elements' outer s, or in no orbital, as between the atoms. Most metals' empty p shells aren't projected on, so their neighbours' counts and shares take in part of that weight.", "The d shell of Er is wide enough to take in part of the neighbours' states, so its weight in the filled states can be too high.", "The remaining notes are on the crystal's structure and ground state.", "Er is calculated as trivalent, with its 4f electrons held in the core, so their moment and levels are left out. Its PAW file is pslibrary's, regenerated with an added f projector that was set by agreement with VASP.", "The gap in r²SCAN is usually too narrow, but the 4f levels that are left out, above all Pr's and Tb's, can really lie inside a wide gap, and make the real one narrower still."], "values": {"filled_shells": {"Er 5d": {"electrons_per_atom": 1.1, "centre_eV": -2.73, "lower_mark_eV": -5.6, "upper_mark_eV": -0.8}, "B 2p": {"electrons_per_atom": 1.0, "centre_eV": -5.1, "lower_mark_eV": -7.2, "upper_mark_eV": -2.7}, "O 2p": {"electrons_per_atom": 4.9, "centre_eV": -2.48, "lower_mark_eV": -6.1, "upper_mark_eV": -0.5}}, "shares_within_0.3_eV_of_the_valence_band_top_percent": {"O 2p": 96, "Er 5d": 2, "the rest": 2}, "shares_within_0.3_eV_of_the_conduction_band_bottom_percent": {"Er 5d": 81, "O 2p": 11, "B 2p": 1, "the rest": 8}, "shares_of_the_highest_filled_state_percent": {"O 2p": 97, "Er 5d": 1, "the rest": 1}, "shares_of_the_lowest_empty_state_percent": {"Er 5d": 82, "O 2p": 11, "the rest": 7}}, "structure": {"cell": {"a": 11.207, "b": 6.481, "c": 9.479, "beta": 112.79}, "sites": [["Er", "4c", 0.25, 0.25, 0], ["Er", "8f", 0.0855, 0.2442, 0.4994], ["B", "4e", 0, 0.8254, 0.25], ["B", "8f", 0.1205, 0.4617, 0.2467], ["O", "4e", 0, 0.3638, 0.25], ["O", "8f", 0.0487, 0.0651, 0.8929], ["O", "8f", 0.1091, 0.3078, 0.7481], ["O", "8f", 0.1256, 0.4078, 0.1011], ["O", "8f", 0.2235, 0.4066, 0.3892]], "relaxed_in": "r²SCAN", "starting_structure": "a measured one from the Crystallography Open Database"}, "ground_state": {"method": "r²SCAN", "program": "our DFT code", "energy_above_hull_meV_per_atom": 0, "magnetic_order_without_4f_moments": "none"}, "run_times": {"this_property": ["Our DFT code, r²SCAN single point with density of states (30 atoms, 75 k-points, 700-point k-mesh for the density of states): 63 s on 16 vCPUs (AMD EPYC)."]}}